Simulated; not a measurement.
{"what": "Decomposition of Rh(EtCp)(CO)2 in the gas", "formula": "RhC9H9O2", "abbreviations": {"EtCp": "ethylcyclopentadienyl, C7H9"}, "about": "The first step by which one uncharged molecule falls into two, in the gas, which competes with atomic layer deposition. Routes of several steps, chains of radicals, reactions between molecules and those on surfaces weren't searched, and any of them can be far faster. The molecule is a precursor, a co-reactant or a possible by-product of a cycle that deposits a conductor, and may never have been made. Formulas show which atoms are joined, and no multiple bonds.", "method": {"program": "The DFT code, in Gaussian basis sets, with all electrons and scalar relativity (X2C), but for the values that are marked as in plane waves.", "search": "The learned potential OrbMol-v2 searched each species' shapes, conformers and spins. It also ranked the breaking of every bond outside a ring, and the usual eliminations, in which an atom or group moves through a ring of up to six to another that then leaves. It sought the saddles of up to six with low products. DFT followed the loss of each ligand from a metal, and what the potential found likeliest of the rest. Retro-ene steps, those that break two bonds of a ring, and most within one alkyl group weren't searched.", "structures": "The lowest few forms of each low spin, and the saddles, were relaxed in PBE0-D3(BJ), which also gave the harmonic vibrations. That used x2c-TZVPPall on C and H, and the energies' basis on other atoms.", "energies": "Single points on those structures, each with a search for lower electronic states, in x2c-TZVPPall (quadruple zeta from K on) with added diffuse functions, and with no counterpoise correction. Open shells are unrestricted, and so is a singlet where that lowers it. Each species has the spin that is lowest in ωB97M-V, which is the main method, and a saddle has the molecule's. ωB97M(2) is a double hybrid, which can fail badly for a partly filled d shell.", "CCSD(T)": "On restricted Hartree–Fock orbitals, in x2c-TZVPPall, plus MP2's change on going to x2c-QZVPPall with added diffuse functions. Hf to Hg instead have cc-pwCVTZ-PP and cc-pwCVQZ-PP, with core potentials. The valence is correlated, with any shells just under it. It isn't extrapolated to a complete basis.", "plane_waves": "Four functionals that are used on metals' surfaces are shown for comparison, and enter no rate. They are PAW single points on the same structures and spins, with 10 Å or more between periodic images, and cutoffs centred on 510 or 570 eV. RPBE has no dispersion, and optB88-vdW is close kin to rev-vdW-DF2, so their agreement shows little.", "thermal_terms": "An ideal gas of rigid rotors with unscaled harmonic vibrations, in one conformer. The entropy of modes under about 100 cm⁻¹ is damped by Grimme's formula. All the methods share these terms, and the spin–orbit shift.", "charges_and_bond_orders": "Intrinsic charges come from the DFT code's own form of intrinsic atomic orbitals, and bond orders are Wiberg–Mayer indices in similar orbitals.", "rates": "A channel with a saddle has transition-state theory's rate, with no tunnelling. One without is a rough ceiling, as no path was calculated: the equilibrium constant, times the rate at which its products would rejoin at every collision of hard spheres 5 Å across. That ceiling and kT/h cap every channel. A barrier to rejoining, a change of spin or the need to line up can make the real rate lower by powers of ten. Each is then slowed to 100 Pa of N2 by Lindemann and Hinshelwood's formula, with strong collisions and harmonic states. They're forward rates alone, and an error of 10 kJ/mol changes one 8-fold at 300 °C. The shared entropies' error can be tenfold too, and isn't in the spread."}, "check_against_measurements": "On 25 measured binding enthalpies of neutral ligands (mostly CO on transition metals, and amines and ethers on group 13), ωB97M-V is off by a mean of 13 kJ/mol (12%), and misses the marks that were set beforehand. On 30 measured transition metals' bond enthalpies (nearly all to F, Cl or methyl, and none of them to Zr or Hf), ωB97M-V is off by a mean of 18 kJ/mol (4.8%), and passes the marks that were set beforehand. Those had too few cases like this molecule's fastest channel to check it. Against 5 measured rates of silanes' and aluminium alkyls' eliminations at high pressure, the rates were off by a mean factor of 18.1 in ωB97M-V, 19.8 in PBE0-D3(BJ) and 86.0 in r²SCAN-D4. As free-energy barriers, in ωB97M-V, 8 differences between them of over 0.2 eV (0.68 on average) were 29% off, and 100% had the right sign. So ωB97M-V missed our pass mark (tenfold, with differences under 50% off and 85% right in sign). No transition metal's rate was checked, nor the slowing at low pressure.", "searched": {"starts_of_the_molecule": 42, "channels_ranked_by_the_learned_potential": 14, "saddles_sought": 0, "saddles_that_it_found": 0}, "doubts": ["Some of these results are doubtful; see the notes after them."], "channels": [{"reaction": "Rh(EtCp)(CO)2 → Rh(EtCp)(CO) + CO", "how": "a ligand leaves the metal", "products_less_the_molecule": {"enthalpy_at_298_K_kJ_per_mol": {"ωB97M-V": 207.2, "PBE0-D3(BJ)": 236.1, "r²SCAN-D4": 248.8, "ωB97M(2)": 231.2, "CCSD(T)": 222.5}, "agreement": "They agree on its sign, and span 42 kJ/mol, or 20% of ωB97M-V's.", "the_same_in_plane_waves": {"rev-vdW-DF2": 240.0, "r²SCAN+rVV10": 250.5, "optB88-vdW": 233.8, "RPBE": 210.8}, "spin–orbit_shift_within_those_kJ_per_mol (self-consistent two-component PBE0's)": -0.8, "PBE0-D3(BJ)_entropy_at_298_K_and_1_bar_J_per_mol_K": 157}, "ceiling_on_the_forward_rate_at_300_°C": {"log10_per_s_in_100_Pa_of_N2": {"ωB97M-V": -0.7, "PBE0-D3(BJ)": -3.3, "r²SCAN-D4": -4.5, "ωB97M(2)": -2.9, "CCSD(T)": -2.1}, "in_ωB97M-V": {"at_high_pressure": {"log10_per_s": -0.7, "Arrhenius_energy_kJ_per_mol": 207, "log10_of_the_prefactor_per_s": 18.2}, "log10_of_the_share_of_10_Pa_of_this_reactant_that_this_step_alone_would_split_at_equilibrium": -3.3}}}, {"reaction": "Rh(EtCp)(CO)2 → Rh(CO)2 + EtCp", "how": "a ligand leaves the metal", "products_less_the_molecule": {"enthalpy_at_298_K_kJ_per_mol": {"ωB97M-V": 363.6, "PBE0-D3(BJ)": 357.4, "r²SCAN-D4": 358.2, "ωB97M(2)": 410.3, "CCSD(T)": 393.6}, "agreement": "They agree on its sign, and span 53 kJ/mol, or 15% of ωB97M-V's.", "the_same_in_plane_waves": {"rev-vdW-DF2": 360.1, "r²SCAN+rVV10": 366.1, "optB88-vdW": 348.1, "RPBE": 290.0}, "spin–orbit_shift_within_those_kJ_per_mol (self-consistent two-component PBE0's)": -0.2, "PBE0-D3(BJ)_entropy_at_298_K_and_1_bar_J_per_mol_K": 207}, "ceiling_on_the_forward_rate_at_300_°C": {"log10_per_s_in_100_Pa_of_N2": {"ωB97M-V": -12.4, "PBE0-D3(BJ)": -11.9, "r²SCAN-D4": -11.9, "ωB97M(2)": -16.7, "CCSD(T)": -15.2}, "in_ωB97M-V": {"at_high_pressure": {"log10_per_s": -12.4, "Arrhenius_energy_kJ_per_mol": 365, "log10_of_the_prefactor_per_s": 20.9}, "log10_of_the_share_of_10_Pa_of_this_reactant_that_this_step_alone_would_split_at_equilibrium": -9.0}}}], "these_channels_together": {"conditions": "10 Pa of the vapour in 100 Pa of N2. In ωB97M-V at 300 °C the fastest is Rh(EtCp)(CO)2 → Rh(EtCp)(CO) + CO, which has only a ceiling. It's for single molecules, with no oligomer counted.", "fastest_of_them_at_300_°C": "the same in every method", "log10_of_the_ceiling_on_the_forward_rate_per_s": {"100 °C": {"ωB97M-V": -10.8, "PBE0-D3(BJ)": -14.9, "r²SCAN-D4": -16.6, "ωB97M(2)": -14.2, "CCSD(T)": -12.9}, "200 °C": {"ωB97M-V": -4.7, "PBE0-D3(BJ)": -7.9, "r²SCAN-D4": -9.3, "ωB97M(2)": -7.3, "CCSD(T)": -6.4}, "300 °C": {"ωB97M-V": -0.7, "PBE0-D3(BJ)": -3.3, "r²SCAN-D4": -4.5, "ωB97M(2)": -2.9, "CCSD(T)": -2.1}, "400 °C": {"ωB97M-V": 2.1, "PBE0-D3(BJ)": -0.1, "r²SCAN-D4": -1.1, "ωB97M(2)": 0.3, "CCSD(T)": 0.9}}, "spread_across_methods_in_powers_of_ten": {"100 °C": 5.8, "200 °C": 4.6, "300 °C": 3.8, "400 °C": 3.2}, "°C_at_which_the_ceiling_on_the_forward_rate_reaches_0.01_per_s": {"ωB97M-V": 260, "PBE0-D3(BJ)": 340, "r²SCAN-D4": 370, "ωB97M(2)": 325, "CCSD(T)": 300}, "°C_at_which_Rh(EtCp)(CO)2 → Rh(EtCp)(CO) + CO_alone_would_split_1%_of_10_Pa_of_its_reactant_at_equilibrium": {"ωB97M-V": 390, "PBE0-D3(BJ)": 480, "r²SCAN-D4": 520, "ωB97M(2)": 465, "CCSD(T)": 435}}, "species": [{"species": "Rh(EtCp)(CO)2", "spin_in_ωB97M-V": "singlet", "spins_relaxed_in_DFT": ["singlet"], "in_PBE0-D3(BJ)": {"ligands": [{"ligand": "EtCp", "count": 1, "distances_Å": {"Rh–C": [2.227, 2.254, 2.28, 2.281, 2.285]}, "summed_bond_order": 0.96, "intrinsic_charge_e": -0.35}, {"ligand": "CO", "count": 2, "distances_Å": {"Rh–C": [1.848]}, "summed_bond_order": 1.02, "intrinsic_charge_e": -0.09}], "centre's_charge_e": {"intrinsic": 0.54, "Bader": 0.47}, "dipole_moment_D": 3.12, "highest_filled_level_eV": -5.94, "orbital_gap_eV": 4.93, "zero_point_energy_kJ_per_mol": 414.0, "entropy_at_298_K_J_per_mol_K": 464, "atoms_Å": "Rh 0.000 0.000 0.000; C 2.793 -0.183 2.652; H 2.426 -1.004 3.270; H 2.947 -0.570 1.643; H 3.760 0.123 3.052; C 1.822 0.985 2.644; H 1.694 1.360 3.666; H 2.242 1.816 2.072; C 0.465 0.667 2.103; C -0.438 1.632 1.531; H -0.205 2.671 1.357; C -1.645 0.990 1.231; H -2.515 1.436 0.776; C -1.500 -0.389 1.599; H -2.261 -1.147 1.499; C -0.230 -0.566 2.202; H 0.156 -1.486 2.609; C -0.636 -0.929 -1.465; O -1.024 -1.506 -2.371; C 1.570 0.303 -0.922; O 2.547 0.488 -1.485"}}, {"species": "Rh(EtCp)(CO)", "spin_in_ωB97M-V": "singlet", "spins_relaxed_in_DFT": ["singlet", "triplet"], "other_low_spins'_electronic_energies_over_it_kJ_per_mol": {"triplet": {"ωB97M-V": 12.7, "PBE0-D3(BJ)": 6.7, "r²SCAN-D4": 4.4, "ωB97M(2)": 20.6}}, "in_PBE0-D3(BJ)": {"ligands": [{"ligand": "EtCp", "count": 1, "distances_Å": {"Rh–C": [2.126, 2.237, 2.261, 2.285, 2.309]}, "summed_bond_order": 1.36, "intrinsic_charge_e": -0.3}, {"ligand": "CO", "count": 1, "distances_Å": {"Rh–C": [1.828]}, "summed_bond_order": 1.17, "intrinsic_charge_e": -0.17}], "centre's_charge_e": {"intrinsic": 0.47, "Bader": 0.38}, "atoms_Å": "Rh 0.000 0.000 0.000; C -3.175 -1.376 1.510; H -3.230 -0.787 0.593; H -3.111 -2.428 1.229; H -4.107 -1.239 2.060; C -1.989 -0.954 2.358; H -1.964 -1.556 3.275; H -2.106 0.082 2.683; C -0.658 -1.099 1.697; C -0.272 -2.115 0.752; H -0.925 -2.836 0.289; C 1.096 -1.942 0.500; H 1.681 -2.501 -0.214; C 1.612 -0.921 1.372; H 2.638 -0.590 1.411; C 0.552 -0.418 2.127; H 0.600 0.347 2.886; C -1.369 1.175 -0.297; O -2.234 1.910 -0.479"}}, {"species": "CO", "spin_in_ωB97M-V": "singlet", "in_PBE0-D3(BJ)": {"bond_lengths_Å": {"C–O": [1.12]}, "atoms_Å": "C 0.000 0.000 0.000; O -1.112 0.001 -0.160"}}, {"species": "Rh(CO)2", "spin_in_ωB97M-V": "doublet", "spins_relaxed_in_DFT": ["doublet"], "in_PBE0-D3(BJ)": {"ligands": [{"ligand": "CO", "count": 2, "distances_Å": {"Rh–C": [1.852]}, "summed_bond_order": 1.1, "intrinsic_charge_e": -0.1}], "centre's_charge_e": {"intrinsic": 0.19, "Bader": 0.28}, "atoms_Å": "Rh 0.000 0.000 0.000; C 1.359 -0.738 -1.020; O 2.176 -1.026 -1.763; C -0.289 1.567 -0.944; O -0.319 2.465 -1.649"}}, {"species": "EtCp", "spin_in_ωB97M-V": "doublet", "in_PBE0-D3(BJ)": {"bond_lengths_Å": {"C–H": [1.08, 1.09, 1.1], "C–C": [1.35, 1.39, 1.4, 1.46, 1.48, 1.52]}, "atoms_Å": "C 0.000 0.000 0.000; H -0.843 0.594 -0.357; H 0.036 -0.917 -0.590; H 0.913 0.562 -0.199; C -0.134 -0.306 1.480; H -0.119 0.625 2.061; H 0.746 -0.861 1.832; C -1.345 -1.070 1.862; C -1.663 -1.466 3.232; H -1.051 -1.243 4.094; C -2.834 -2.144 3.212; H -3.352 -2.575 4.056; C -3.292 -2.197 1.829; H -4.203 -2.675 1.494; C -2.373 -1.539 1.029; H -2.433 -1.409 -0.040"}}], "relaxed_again_in_plane_waves": {"method": "From the same search, relaxed in rev-vdW-DF2 with the spin held, and with vibrations by finite differences. Its entropy is harmonic, at 1 bar, with softer modes raised to 50 cm⁻¹.", "species": [{"species": "Rh(EtCp)(CO)2", "in_rev-vdW-DF2": {"spin": "singlet", "entropy_at_298_K_J_per_mol_K": 476, "wavenumbers_cm⁻¹_(imaginary_as_negative)": "13 58 72 85 94 141 217 245 274 310 348 361 409 453 490 508 520 570 585 592 637 754 765 784 827 846 880 888 968 1016 1029 1042 1047 1062 1190 1224 1252 1307 1339 1360 1369 1409 1425 1446 1456 1462 1965 2023 2915 2952 2963 3017 3023 3137 3141 3159 3164"}}]}, "notes_on_the_results": {"doubts": ["ωB97M-V's energy of Rh(EtCp)(CO)2 → Rh(CO)2 + EtCp is 30 kJ/mol below CCSD(T)'s 408 (both electronic), so the main value is unsure.", "The energy of Rh(EtCp)(CO)2 → Rh(CO)2 + EtCp by ωB97M(2) lies 47 kJ/mol outside the other functionals' 372 to 378 (all electronic). Either side may be wrong.", "The DFT code warned of Rh(EtCp)(CO) in r²SCAN-D4 (changed spin), so that method's value is less sure.", "In ωB97M-V the triplet of Rh(EtCp)(CO) is only 13 kJ/mol higher, which is too little to be sure of its spin."]}, "run_times": ["search over shapes, conformers and spins, with the learned potential OrbMol-v2, 5 runs (2 to 21 atoms): 9 to 364 s each on 4 vCPUs (AMD EPYC, Intel Xeon).", "rev-vdW-DF2 relaxations and vibrations in plane waves, in the DFT code (21 atoms): 2,960 s on 8 vCPUs (AMD EPYC).", "single points in four functionals in plane waves, in the DFT code, in which at least one calculation stopped for want of memory, 2 runs (21 atoms): 114 to 141 s each on 8 vCPUs (AMD EPYC).", "single points in four functionals in plane waves, in the DFT code, 2 runs (21 atoms): 99 to 122 s each on 16 vCPUs (AMD EPYC).", "PBE0-D3(BJ) relaxations and vibrations, in the DFT code, 3 runs (16 to 21 atoms): 66 to 2,652 s each on 8 vCPUs (AMD EPYC).", "single points in four functionals, with PBE0's charges and bond orders, in the DFT code, 4 runs (16 to 21 atoms): 60 to 546 s each on 8 vCPUs (AMD EPYC).", "survey of the ways to fall apart, with the learned potential OrbMol-v2 (21 atoms): 157 s on 4 vCPUs (AMD EPYC).", "PBE0 single points without and with spin–orbit coupling, in the DFT code, 2 runs (19 to 21 atoms): 27 to 243 s each on 8 vCPUs (AMD EPYC).", "CCSD(T) in a triple-zeta basis, and MP2 in a quadruple-zeta one, in the DFT code (21 atoms): 32 s on one H200.", "CCSD(T) in a triple-zeta basis, and MP2 in a quadruple-zeta one, in the DFT code (19 atoms): 791 s on 32 vCPUs (AMD EPYC).", "single points in four functionals in plane waves, in the DFT code, 5 runs (2 to 19 atoms): 57 to 612 s each on 8 vCPUs (AMD EPYC, Intel Xeon).", "PBE0-D3(BJ) relaxations and vibrations, in the DFT code, 2 runs (2 to 5 atoms): 9 to 797 s each on 4 vCPUs (AMD EPYC).", "single points in four functionals, with PBE0's charges and bond orders, in the DFT code, 2 runs (2 to 5 atoms): 7 to 76 s each on 4 vCPUs (AMD EPYC).", "PBE0 single points without and with spin–orbit coupling, in the DFT code, 3 runs (2 to 16 atoms): 4 to 35 s each on 4 vCPUs (AMD EPYC).", "CCSD(T) in a triple-zeta basis, and MP2 in a quadruple-zeta one, in the DFT code (2 atoms): 4 s on 4 vCPUs (AMD EPYC).", "CCSD(T) in a triple-zeta basis, and MP2 in a quadruple-zeta one, in the DFT code (5 atoms): 127 s on 8 vCPUs (AMD EPYC).", "CCSD(T) in a triple-zeta basis, and MP2 in a quadruple-zeta one, in the DFT code (16 atoms): 427 s on 16 vCPUs (AMD EPYC)."]}